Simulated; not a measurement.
{"formula": "Zr5CuBi3", "space_group": "P6_3/mcm", "property": "Bader charges", "method": {"name": "r²SCAN, with Bader's analysis of the density", "program": "our DFT code", "known_error": "In our tests on over 100 crystals, our DFT code's and VASP's mean charges of an element differed by 0.01 e in the median, and by about 0.3 e at most, in perchlorates, where our DFT code's match a calculation with all the electrons."}, "notes": ["Sites are numbered by element in the order of the structure's list, and are given only where an element's atoms differ by 0.05 e or more.", "A Bader charge is not an oxidation state: in a salt it's usually smaller, and in an alloy it also counts how the atoms share the space.", "Our own script averages the atoms' charges, and gives any maximum of the density on a bond between two like atoms of a non-metal or metalloid to those atoms.", "Electrons between the atoms, as in an electride, count as an atom's unless the density has a maximum there.", "The values leave out spin–orbit coupling."], "structure": {"cell": {"a": 8.778, "c": 5.907}, "sites": [["Zr", "4d", "1/3", "2/3", 0], ["Zr", "6g", 0.2582, 0, 0.25], ["Cu", "2b", 0, 0, 0], ["Bi", "6g", 0.6137, 0, 0.25]], "relaxed_in": "r²SCAN", "starting_structure": "a measured one from the Crystallography Open Database"}, "values": {"mean_charges_e": {"Zr": 1.12, "Cu": -1.28, "Bi": -1.44}, "charges_of_unlike_sites_e": {"Zr1": 0.87, "Zr2": 1.29}, "mean_basin_volumes_Å3": {"Zr": 17.1, "Cu": 19.2, "Bi": 30.8}}, "ground_state": {"method": "r²SCAN", "program": "our DFT code", "energy_above_hull_meV_per_atom": 0, "magnetic_order": "none"}, "run_times": {"this_property": ["Our DFT code, r²SCAN single point with Bader charges (18 atoms, 324 k-points): 14 s on 16 vCPUs (AMD EPYC)."]}}